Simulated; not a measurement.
{"defect": "N in place of O", "place": "9.0 Å from the electrode's outer plane at interface 1, in the amorphous Al₂O₃", "stack": "amorphous Al₂O₃ between Mo(110) electrodes", "series": ["N in place of O, in a stack of amorphous Al₂O₃ between Mo(110) electrodes, by its depth", "Impurities in place of O in the middle of the oxide, in a stack of amorphous Al₂O₃ between Mo(110) electrodes, by the element", "N in place of O in the middle of the oxide, for amorphous Al₂O₃ between electrodes, by the electrode"], "model": "The clean cell has 245 atoms and an area of 112 Å², with sides of 10.3 and 10.9 Å. It repeats the electrode and the oxide with no vacuum, so it's a shorted capacitor with two interfaces, whose outer planes of metal are 18.4 Å apart. The electrode is 5 atomic planes of bcc Mo(110). It has r²SCAN's lattice. The oxide has its exact formula, with no further oxygen for the electrode. So thin a glass lies partly in layers along the electrodes. The learned potential PET-MAD melted the oxide and cooled it over 19 ps to its bulk's density, with springs that kept the electrode whole and the layers from mixing. r²SCAN took the lowest of 3 such stacks, moved oxygen between its faces and its middle to let out a frozen charge, tried 56 local disturbances on it (none of the last round lowered it by over 0.06 eV), and relaxed its atoms and period. It is one model, and a real interface has many structures. A barrier comes from a straight line through the oxide's inner potentials, extended towards the metal, though in a glass they can bend. ", "method": "Plane-wave PAW DFT, with waves that fade out about a cutoff of 510 eV and end at 561, a shifted 2×2×1 k-mesh and 0.2 eV of Gaussian smearing, extrapolated to none. The meta-GGA r²SCAN and the screened hybrid HSE06 each relaxed all the atoms, and the meta-GGA LAK is a single point on r²SCAN's structures. Each functional's last run had a search for lower electronic states, and a free spin unless a note says otherwise. A hybrid gives the oxide the widest gap of these, and is the least suited to the metal. The learned potential PET-MAD relaxed 15 starts at this site. r²SCAN relaxed 3 of the resulting forms, and then the lowest with its ions moved as for a higher and a lower charge. HSE06 began from r²SCAN's lowest, from any near rival of another charge, and with those moves if a level lay near the Fermi level. Before r²SCAN's lowest form was chosen, another learned potential relaxed 64 distortions of the best so far, which gave no new form to try. The lattice is the clean stack's. Every formation energy includes r²SCAN's step to a 4×4×1 mesh, which is +0.01 eV. The oxide's band edges are its bulk's in the same functional, lined up by the potential at its inner atoms. A glass's lie in the tails of its bands. The cell is neutral, so any charge on the defect comes from the electrodes, whose Fermi level sets it. Every value is for this cell's 8.9 × 10¹³ defects per cm², with no correction to a lone defect. Inside the oxide that density favours smaller charges, lowers a positive defect's levels and raises a negative one's. No value has vibrations or temperature.", "known_errors": "Against 10 measured barriers for electrons, in stacks with stoichiometric interfaces, HSE06 was 1.34 eV off on average (42% of their size), mostly too low. That failed our check, as it did no better between like cases than predicting no change. Against 8 measured barriers for electrons, in stacks with oxidised interfaces, HSE06 was 0.80 eV off on average (25% of their size), mostly too low. That failed our check, as it did no better between like cases than predicting no change. A defect's shift of the barrier had the measured sign in 9 of 9 cases in HSE06, as a median over sites, though 7 of those medians were under 0.1 eV. No formation energy or size of a shift was checked. Where this model's barriers differ from a real gate's, a defect inside the oxide can take another charge there, and its energy differs by about its charge times that. In r²SCAN, doubling the cell's area (at one k-point) lowered the formation energies of charged defects inside the oxide by 0.07 to 0.21 eV in HfO₂ (four cases, averaging 3.5% of their mean size) and by 0.4 to 0.5 eV in SiO₂ (three, 23%). It moved two in amorphous Al₂O₃ by −0.1 and +0.7 eV, the second of which had rebuilt the small cell's glass, and two at an interface by up to 0.06 eV. A harder search, from other random starts, agreed within 0.02 eV in 22 of 23 sampled cases, and lowered one O vacancy in a glass by 1.4 eV (23%). Both used only PET-MAD. Further starts from another learned potential lowered 5 of 50 cases by over 0.1 eV, by a median of 0.4 eV (19%) and up to 4.8, and the method says whether this case had those. No search annealed, so a lower form can still be missed, above all in a glass.", "notes": ["In HSE06 and r²SCAN the bonding also changed over 5 Å from the defect (O126–Al136, Mo80–Al136 and Al81–O178), which is particular to this model, and the bands' shifts include that dipole. Atoms there moved by up to 0.8 Å, so in another cell the energy could differ by half an eV or more."], "conventions": "A formation energy exchanges atoms with N₂ molecules and O₂ molecules. Edges and peaks count from the Fermi level, and the near atoms' places from the defect, with z rising through the oxide from interface 1 to 2. The barrier runs from the Fermi level to the oxide's conduction edge, and HSE06's is for its own relaxed stack. The bands' shift fades towards a far electrode because the two are shorted. A peak is one in the density of Kohn–Sham states on the oxide's atoms near the defect, between −5 and +2.8 eV, and isn't a charge transition level. An orbital of both spins that lay wholly on those atoms would count as two states. The defect's charge state counts from the clean site, and is inferred from the count of electrons, the spin and the electrode's gain of Bader electrons, where those agree. Other charge states are given if they were found within 0.7 eV in r²SCAN, or 0.35 in HSE06. The electrode's gain is a tenth to four fifths of the charge, since the oxide's polarisation offsets part of it, and its outer layer can take part.", "the_site_in_the_clean_stack_in_r²SCAN": [{"atom": "O223", "bonds_angstrom": ["Al 1.72", "Al 1.87", "Al 2.04"], "bader_charge": -1.71}], "inferred_charge_state": {"HSE06": "not clear", "LAK": "not clear", "r²SCAN": "not clear"}, "electron_barrier_of_the_clean_interface_eV": {"HSE06": 1.84, "LAK": 1.63, "r²SCAN": 1.53}, "agreement_of_the_functionals": {"formation_energy": "the same sign in all, with a spread of 0.32 eV, or 9% of its mean size"}, "relaxed_structure": {"HSE06": {"bonds_angstrom": {"N246": {"Al138": 1.84, "Al219": 1.96, "Al203": 1.98, "Al100": 2.2}}, "new_bonds_between_host_atoms_angstrom": {"O91–Al245": 1.88, "O113–Al186": 2.06, "Al116–O178": 1.91, "O126–Al136": 1.94, "Al131–O163": 1.89, "Al135–O198": 1.94, "O172–Al234": 1.94, "O198–Al218": 2.08, "Al228–O235": 2.02}, "broken_bonds_angstrom": {"Mo80–Al136": 3.66, "Al81–O178": 2.73, "O126–Al228": 3.0, "Al131–O184": 2.66, "O214–Al245": 2.74}, "largest_move_of_a_host_atom_angstrom": {"within 5 Å": 0.81, "beyond": 0.8}, "near_atoms_angstrom": {"N246": [0.0, 0.0, 0.0], "Al138": [1.02, 1.49, 0.32], "Al219": [-1.05, 0.41, 1.61], "Al203": [-0.05, -0.8, -1.81], "Al100": [0.01, -2.06, 0.77], "O91": [-1.62, -1.41, 1.3], "O198": [0.12, 1.81, 1.95], "O98": [0.3, -2.51, -0.96], "O83": [1.79, -0.7, -2.02], "O233": [1.77, -1.88, 1.11], "O235": [-1.97, -0.77, -1.87], "Al129": [2.26, -1.84, -0.73], "O179": [1.05, 2.72, -0.98], "Al234": [-2.82, -1.42, -0.19], "O106": [2.52, 1.94, 1.18], "Al144": [-2.82, 1.04, -1.73], "O89": [-3.51, 0.17, -0.24]}}, "r²SCAN": {"bonds_angstrom": {"N246": {"Al138": 1.84, "Al219": 1.96, "Al203": 1.97, "Al100": 2.2}}, "new_bonds_between_host_atoms_angstrom": {"O91–Al245": 1.88, "O113–Al186": 2.15, "Al116–O178": 1.91, "O126–Al136": 1.93, "Al131–O163": 1.89, "O172–Al234": 1.94, "O198–Al218": 2.06, "Al228–O235": 2.01}, "broken_bonds_angstrom": {"Mo80–Al136": 3.66, "Al81–O178": 2.74, "O126–Al228": 2.98, "Al131–O184": 2.66, "O214–Al245": 2.7}, "largest_move_of_a_host_atom_angstrom": {"within 5 Å": 0.78, "beyond": 0.79}}}, "other_minima_without_the_electronic_search": {"r²SCAN": [{"eV_higher": 0.77, "bonded_to": "four Al"}, {"eV_higher": 2.96, "bonded_to": "three Al and one O"}]}, "electrons": {"HSE06": {"oxide_edges_nearest_the_defect_in_the_clean_stack_eV": {"valence": -3.64, "conduction": 1.79}, "those_edges_as_the_layer_of_defects_shifts_them_eV": {"valence": -3.6, "conduction": 1.84}, "peaks_that_it_adds_in_that_gap": [{"eV": -3.17, "state": "filled", "states_on_the_near_atoms": 1.1, "mostly_on": ["N246", "O233"]}], "bader_electrons_gained_by_the_electrode": -0.21, "bader_charges": {"N246": -2.38, "Al138": 2.53, "Al219": 2.55, "Al203": 2.56, "Al100": 2.56}, "their_changes_from_the_clean_stack": {"Al138": -0.04, "Al219": -0.02, "Al203": -0.02, "Al100": -0.01}, "spin_on_the_near_atoms_muB": 0.0, "shift_of_the_oxide's_bands_eV_by_distance_from_that_interface": {"4 Å": 0.01, "6 Å": -0.1, "10 Å": 0.12, "12 Å": 0.23, "15 Å": 0.23}}, "LAK": {"oxide_edges_nearest_the_defect_in_the_clean_stack_eV": {"valence": -2.94, "conduction": 1.54}, "those_edges_as_the_layer_of_defects_shifts_them_eV": {"valence": -2.92, "conduction": 1.56}, "peaks_that_it_adds_in_that_gap": [{"eV": -2.62, "state": "filled", "states_on_the_near_atoms": 0.8, "mostly_on": ["N246", "O233"]}], "bader_electrons_gained_by_the_electrode": -0.1, "bader_charges": {"N246": -2.42, "Al138": 2.56, "Al219": 2.57, "Al203": 2.57, "Al100": 2.58}, "their_changes_from_the_clean_stack": {"Al138": -0.03, "Al219": -0.02, "Al203": -0.02, "Al100": -0.01}, "spin_on_the_near_atoms_muB": 0.0, "shift_of_the_oxide's_bands_eV_by_distance_from_that_interface": {"4 Å": 0.02, "6 Å": -0.07, "10 Å": 0.11, "12 Å": 0.24, "15 Å": 0.24}}, "r²SCAN": {"oxide_edges_nearest_the_defect_in_the_clean_stack_eV": {"valence": -2.91, "conduction": 1.46}, "those_edges_as_the_layer_of_defects_shifts_them_eV": {"valence": -2.88, "conduction": 1.49}, "peaks_that_it_adds_in_that_gap": [{"eV": -2.6, "state": "filled", "states_on_the_near_atoms": 0.8, "mostly_on": ["N246", "O233", "O235"]}], "bader_electrons_gained_by_the_electrode": -0.18, "bader_charges": {"N246": -2.4, "Al138": 2.54, "Al219": 2.56, "Al203": 2.57, "Al100": 2.57}, "their_changes_from_the_clean_stack": {"Al138": -0.04, "Al219": -0.02, "Al203": -0.02, "Al100": -0.01}, "spin_on_the_near_atoms_muB": 0.0, "shift_of_the_oxide's_bands_eV_by_distance_from_that_interface": {"4 Å": 0.02, "6 Å": -0.07, "10 Å": 0.11, "12 Å": 0.23, "15 Å": 0.24}}}, "run_times": ["search of the defect's forms with the learned potential PET-MAD (245 atoms): 329 s on 16 vCPUs (AMD EPYC).", "relaxation with r²SCAN, 6 runs (245 atoms): 64 to 1,496 s each on 16 vCPUs (AMD EPYC, AMD EPYC 9755, Intel Xeon, Intel Xeon 6975P-C).", "single point with r²SCAN, 3 runs (245 atoms): 315 to 3,168 s each on 16 vCPUs (AMD EPYC, Intel Xeon).", "relaxations with a learned potential, and not DFT (245 atoms): 13 s on one shared H100.", "single point with r²SCAN (245 atoms): 15 s on one H100.", "relaxation with r²SCAN (245 atoms): 17 s on one H100.", "single point with HSE06, 2 runs (245 atoms): 130 to 140 s each on one H200.", "relaxation with HSE06 (245 atoms): 34 s on one H200.", "relaxation with HSE06, 2 runs (245 atoms): 28 to 57 s each on one H100.", "single point with HSE06 (245 atoms): 171 s on one H100.", "single point with LAK (245 atoms): 856 s on 16 vCPUs (AMD EPYC).", "single point with LAK (245 atoms): 48 s on one H100."]}